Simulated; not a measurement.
{"property": "adsorption energy", "adsorbate": "MgCp2", "adsorbate_name": "bis(cyclopentadienyl)magnesium", "adsorbate_formula": "C10H10Mg", "surface": "bare bixbyite In₂O₃(111)", "series": ["Adsorption of the compounds MCp2 on bare bixbyite In₂O₃(111), changing the central atom M", "Adsorption of MgCp2 on bare oxides, changing the oxide", "Adsorption of MgCp2 on bixbyite In₂O₃(111), changing how the surface is ended"], "definition": "The energy of the slab with one adsorbate, less those of the relaxed clean slab and the free adsorbate, so that a negative one means binding. It has no zero-point, thermal or spin–orbit term.", "method": "Plane-wave PAW DFT in our DFT code, with a dipole correction and Gaussian smearing of 0.01 eV, extrapolated to none. r²SCAN+rVV10 relaxed the slabs at a cutoff of 570 eV with the Γ point. rev-vdW-DF2, RPBE-D3, HSE06-D3 and ωB97M-V are self-consistent single points on those structures, at 510 eV (570 for ωB97M-V). D3 is the dftd3 library's, with zero damping for RPBE and Becke–Johnson damping for HSE06. VASP 6.6.1 repeated the main single points at 600 eV, from two starts of the spins and with a free moment. The free adsorbate is in a box, at Γ, relaxed from a conformer that the learned potential OrbMol chose. Our DFT code's cutoffs are the middle of a smooth edge, and its single points have its search for lower electronic states. The slab's runs have no spin, and that with the adsorbate was tested for a magnetic state. Another of this case's structures may have a partly filled band, so this one and the clean slab also had single points with a Γ-centred 3×3 mesh. Those move its energy in r²SCAN+rVV10 only by 0.01 eV (1% of the first value), and the first mesh's values are kept. The lowest few structures were ranked again on the denser mesh, which gives the other relaxed structures' energies.", "slab": "The slab was cut from the bulk crystal, with 3 trilayers, of which the lowest is held. Its back is bare and relaxed. Its cell has 72 O and 48 In, and one adsorbate on one side, which is 0.56 per nm².", "search": "The learned potential PET-MAD with D3 and another learned potential proposed poses from 240 starts and 48 further moves. DFT took a few steps in 14 trials, and went on to relax 4. The search was for the whole molecule, and didn't look for its reactions, whose products may lie much lower. A further search with PET-MAD, from 80 more starts, let the molecule's ligands slip on its metal, and DFT's trials include its best whole poses. Starts were put in contact, so a barrier may lie between the gas and a structure here.", "known_errors": "Against 25 measured energies of small molecules on bare MgO, TiO₂ and ZnO, r²SCAN+rVV10 passed our check. It missed them by 0.12 eV on average (20% of their mean), always binding too strongly, and changes between like cases by 0.08 eV (23%). The other methods' errors in the energies were 9% in rev-vdW-DF2, 17% in RPBE-D3, 24% in HSE06-D3 and 19% in ωB97M-V. None of those adsorbates had Mg, so this case counts as unchecked. In 76 adsorptions of molecules on silicon and, less often, its oxide and nitride, mostly weak ones, the mean differences from our values corrected to CCSD(T) were 8% (0.05 eV) for r²SCAN+rVV10, 10% for rev-vdW-DF2, 12% for ωB97M-V, 15% for RPBE-D3 and 17% for HSE06-D3. In 70 random cases, two searches that were at least as thorough as this one differed by over 0.05 eV in five (by up to 1.2 eV, or about 50%), and in a sixth only one of them found a minimum with the molecule whole. So a lower structure is missed in a few per cent or more. In 25 cases, 1.3 to 2 times the area moved the energy by 0.02 eV on average (1%), and 0.19 at most. In 27 cases on nine crystalline faces, a slab half as thick again moved it by 0.01 eV on average (1%) and 0.08 at most, but on rutile TiO₂(110) the thickness moved it by up to 0.3 eV (12%).", "notes": ["A ligand has slipped or loosened, so that 7 of the molecule's 10 Mg–C bonds are still near a normal length."], "doubts": ["Some of these results are doubtful; see the notes after them."], "adsorption_energy_eV": {"r²SCAN+rVV10": -1.98, "rev-vdW-DF2": -1.69, "RPBE-D3": -1.74, "HSE06-D3": -2.08, "ωB97M-V": -2.0, "r²SCAN+rVV10 in VASP": -1.99}, "agreement": "The 5 functionals agree on the sign. They span 0.39 eV, or 20% of r²SCAN+rVV10's value.", "in_r²SCAN+rVV10": {"geometry": {"about": "A bond here is a distance within 0.4 Å of the sum of two covalent radii, or 0.3 Å with H.", "binding": "Its Mg is bonded to 1 O of the surface; 1 of its C is bonded to 1 In of the surface. Within the adsorbate 3 Mg–C bonds opened.", "bonds_to_the_surface": {"adsorbate Mg (which had bonds to 10 C) to surface O (which had bonds to 3 In)": {"ang": [1.93], "bond_index_ICOBI": [0.2]}, "adsorbate C (which had bonds to 2 C, 1 H and 1 Mg) to surface In (which had bonds to 5 O)": {"ang": [2.54], "bond_index_ICOBI": [0.27]}}, "height_of_its_lowest_C_over_the_outermost_O_ang": 1.17, "its_most_changed_bonds_free_and_adsorbed_ang": {"Mg–C": [[2.322, 3.918], [2.322, 3.417], [2.322, 3.417], [2.322, 2.448]], "C–C": [[1.418, 1.39], [1.418, 1.435], [1.418, 1.409], [1.418, 1.425]]}, "largest_move_in_the_slab_but_for_H_ang": {"In": 0.26}, "shortest_distance_to_its_periodic_images_ang": 7.17}, "parts_of_the_energy_eV": {"straining_the_slab": 0.53, "straining_the_adsorbate": 1.79, "joining_the_two_in_those_shapes": -4.3}, "rVV10's_term_within_the_whole_eV": -0.59, "bader_charges_e": {"net_on_the_adsorbate's_atoms": 0.23, "at_its_closest_bonds_before_and_after": {"adsorbate Mg (which had bonds to 10 C)": [1.71, 1.72], "surface O (which had bonds to 3 In)": [-1.24, -1.41], "adsorbate C (which had bonds to 2 C, 1 H and 1 Mg)": [-0.2, -0.21], "surface In (which had bonds to 5 O)": [1.89, 1.88]}}, "dipole_of_the_free_adsorbate_debye": 0.0, "shift_of_the_vacuum_level_on_adsorption_eV": -0.02, "other_relaxed_structures": [{"binding": "Its Mg is bonded to 1 O of the surface; 1 of its C is bonded to 1 In of the surface. Within the adsorbate 3 Mg–C bonds opened.", "closest_bonds": ["adsorbate Mg (which had bonds to 10 C) to surface O (which had bonds to 3 In), 1.93 Å", "adsorbate C (which had bonds to 2 C, 1 H and 1 Mg) to surface In (which had bonds to 5 O), 2.55 Å"], "energy_from_the_same_zero_eV": -1.93}, {"binding": "Its Mg is bonded to 2 O of the surface; 1 of its C is bonded to 1 O of the surface. Within the adsorbate 3 Mg–C bonds opened. Within the slab 1 In–O bond opened.", "closest_bonds": ["adsorbate Mg (which had bonds to 10 C) to surface O (which had bonds to 3 In), 2.01 Å", "adsorbate C (which had bonds to 2 C, 1 H and 1 Mg) to surface O (which had bonds to 3 In), 1.44 Å"], "energy_from_the_same_zero_eV": -1.03}], "structure": {"about": "In Å, from the slab's nearest atom, with z along the outward normal.", "cell_ang": [[14.324, 0.0, 0.0], [-7.162, 12.405, 0.0], [0.0, 0.0, 29.0]], "adsorbate": ["Mg 0.15 0.01 1.92", "C 1.31 -0.78 3.82", "C 0.71 0.45 4.21", "C 1.26 1.48 3.41", "C 2.21 0.90 2.54", "C 2.24 -0.49 2.78", "H 1.12 -1.75 4.25", "H -0.04 0.57 4.97", "H 1.01 2.53 3.46", "H 2.82 1.43 1.82", "H 2.89 -1.20 2.29", "C -2.06 -0.64 2.70", "C -2.17 0.71 2.30", "C -3.11 0.77 1.23", "C -3.63 -0.55 1.06", "C -2.96 -1.41 1.93", "H -1.48 -1.01 3.54", "H -1.72 1.57 2.79", "H -3.64 1.68 0.99", "H -4.51 -0.81 0.48", "H -3.11 -2.47 2.02"], "nearest_atoms_of_the_slab": ["O 0.00 0.00 0.00", "O -5.16 -1.12 -1.62", "O 3.37 -0.03 -0.18", "In -1.72 1.17 -0.86", "In -3.38 -2.24 -1.40", "O 1.72 3.00 -0.13", "O -3.64 1.73 -1.78", "In -5.61 1.12 -1.27", "O -1.79 3.30 -0.44", "In -3.71 3.90 -1.00", "O -5.69 3.17 -0.60", "In 1.68 1.03 -1.00", "O -1.65 -3.17 -0.65", "O -7.37 0.20 -0.65", "O -1.93 -0.69 -1.94", "In 3.13 -1.91 -1.12", "In -7.26 -1.72 -1.49", "O 1.44 -3.06 -0.48", "O 5.32 2.85 -0.50", "In -0.13 -1.82 -1.28", "In 3.45 3.75 -1.10", "In 5.01 0.86 -1.25"]}}, "orbital_levels_from_the_vacuum_eV": {"about": "A thin slab's edges differ from a thick crystal's, and may be those of either face. An empty level within 1.2 eV of the vacuum is left out.", "r²SCAN+rVV10": {"clean_slab_over_the_whole_zone": {"highest_filled": -6.5, "lowest_empty": -5.09}, "free_adsorbate": {"highest_filled": -5.53}, "with_the_adsorbate_on_the_mesh": {"highest_filled": -5.56, "lowest_empty": -5.03, "shares_of_those_on_the_adsorbate": [0.95, 0.03]}}, "HSE06": {"clean_slab_over_the_whole_zone": {"highest_filled": -7.18, "lowest_empty": -4.79}, "free_adsorbate": {"highest_filled": -5.96}, "with_the_adsorbate_on_the_mesh": {"highest_filled": -5.95, "lowest_empty": -4.81, "shares_of_those_on_the_adsorbate": [0.96, 0.02]}}}, "notes_on_the_results": {"doubts": ["It counts as whole, but has 3 Mg–C bonds stretched by over 18%, and so has gone part of the way to a reaction."]}, "runs_below": "They are those on the slab with its adsorbate, and any that ran out of memory. The references' had like inputs, and are left out with their warnings. The first steps were stopped after six on purpose, which our DFT code can call a failure.", "run_times": ["relaxations with a learned potential, and not DFT (141 atoms): 47 s on one shared H100.", "search for poses with the learned potential PET-MAD-S 1.6.0 and D3, 2 runs (141 atoms): 1,727 to 1,980 s each on 16 vCPUs (AMD EPYC).", "r²SCAN+rVV10 first steps from several poses in our DFT code, 4 runs (141 atoms): 310 to 2,198 s each on 8 vCPUs (AMD EPYC, Intel Xeon).", "r²SCAN+rVV10 relaxation in our DFT code, 6 runs (141 atoms): 87 to 1,990 s each on 8 vCPUs (AMD EPYC, Intel Xeon).", "r²SCAN+rVV10 single point in our DFT code, 6 runs (141 atoms): 128 to 539 s each on 16 vCPUs (AMD EPYC, AMD EPYC 9755, Intel Xeon).", "rev-vdW-DF2 and RPBE single points in our DFT code (141 atoms): 66 s on 8 vCPUs (AMD EPYC).", "HSE06 single point in our DFT code (141 atoms): 997 s on 8 vCPUs (Intel Xeon).", "run in our DFT code that needed more memory: 1,803 s on 8 vCPUs (Intel Xeon).", "ωB97M-V single point in our DFT code (141 atoms): 2,486 s on 16 vCPUs (Intel Xeon)."]}